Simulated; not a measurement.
{"formula": "C6H18AsCl2NSi2", "space_group": "P-1", "property": "refractive index and optical absorption", "method": {"name": "r²SCAN+rVV10 by independent particles, moved to HSE06's gap, without excitons, local fields, phonons or spin–orbit coupling", "program": "dft", "known_error": "In our tests on three crystals of molecules or rare-gas atoms the refractive index was 6 to 9% too high, partly because their relaxed cells are denser than the measured ones."}, "notes": ["The onsets rest on HSE06's gap, which is too narrow in such crystals, and leave out excitons, which lower a real edge and so take back much of that error, or reverse it. In our two tests, that gap lay 0.3 and 0.4 eV above the measured edge of absorption.", "Coordinates of k are in the reciprocal axes of the conventional cell.", "The remaining notes are on the crystal's structure and ground state.", "In a crystal of molecules, the gap in r²SCAN+rVV10 was typically 35 to 45% narrower than by G₀W₀ in our tests."], "structure": {"cell": {"a": 7.89, "b": 8.51, "c": 11.137, "alpha": 91.08, "beta": 94.83, "gamma": 116.2}, "sites": [["N", "2i", 0.0197, 0.157, 0.2748], ["H", "2i", 0.0203, 0.5355, 0.3372], ["H", "2i", 0.1137, 0.4843, 0.0758], ["H", "2i", 0.1578, 0.5003, 0.4577], ["H", "2i", 0.1919, 0.7314, 0.9475], ["H", "2i", 0.1953, 0.6072, 0.8192], ["H", "2i", 0.1902, 0.3227, 0.0459], ["H", "2i", 0.2676, 0.6649, 0.3562], ["H", "2i", 0.2727, 0.0958, 0.9514], ["H", "2i", 0.2851, 0.8033, 0.5744], ["H", "2i", 0.3224, 0.226, 0.8251], ["H", "2i", 0.3472, 0.0299, 0.5744], ["H", "2i", 0.3572, 0.5384, 0.096], ["H", "2i", 0.4057, 0.7845, 0.8848], ["H", "2i", 0.4416, 0.3581, 0.4223], ["H", "2i", 0.4865, 0.1508, 0.8855], ["H", "2i", 0.4792, 0.305, 0.2754], ["H", "2i", 0.4979, 0.9579, 0.6561], ["H", "2i", 0.4618, 0.4773, 0.6799], ["Si", "2i", 0.1992, 0.3758, 0.2665], ["Si", "2i", 0.2252, 0.9079, 0.7685], ["C", "2i", 0.155, 0.5322, 0.3632], ["C", "2i", 0.2154, 0.4352, 0.1063], ["C", "2i", 0.253, 0.7393, 0.8622], ["C", "2i", 0.3354, 0.1158, 0.8657], ["C", "2i", 0.3492, 0.9266, 0.6301], ["C", "2i", 0.4333, 0.3868, 0.3273], ["As", "2i", 0.1206, 0.016, 0.3296], ["Cl", "2i", 0.1157, 0.8691, 0.1564], ["Cl", "2i", 0.1264, 0.205, 0.6011]], "relaxed_in": "r²SCAN+rVV10", "starting_structure": "a measured one from the Crystallography Open Database"}, "values": {"refractive_index_at_long_wavelengths": 1.66, "electronic_permittivity": 2.77, "refractive_index_at_589_nm": 1.69, "refractive_index_at_589_nm_by_polarisation": {"at 38° from a": 1.64, "at 50° from b": 1.71, "at 46° from b": 1.72}, "birefringence_at_long_wavelengths": 0.067, "birefringence_at_589_nm": 0.077, "abbe_number": 37, "onset_of_direct_absorption_at_1_per_μm_eV": 4.93, "onset_above_band_gap_eV": 0.11, "onset_of_direct_absorption_at_10_per_μm_eV": 5.33, "direct_absorption_at_589_nm_per_μm": 0, "efficiency_of_an_ideal_solar_cell_0.5_μm_thick_by_direct_absorption_percent": 0.0}, "ground_state": {"method": "r²SCAN+rVV10", "program": "dft", "energy_above_hull_meV_per_atom": 91, "magnetic_order": "none"}, "notes_on_the_results": {"notes": ["Every transition is moved up by 0.89 eV, which makes the least direct gap 4.84 eV, as in HSE06. The band gap in HSE06 is 4.82 eV, and without phonons nothing is absorbed between the two.", "The transition across r²SCAN+rVV10's least direct gap, at the zone-boundary point k = (0, 0.5, 0), is forbidden or nearly so: its Kane energy 2|p|²/m is under 0.01 eV. The first transition at that point whose mean Kane energy is 1 eV or more lies 1.53 eV higher.", "Some polarisation reaches 1 per μm at 4.86 eV, and at 5.21 eV all of them do, a spread of 0.35 eV. The first polarisation lies at 51° from b and the last at 25° from c, 80° apart.", "Up to 12 eV, the mean ε₂, smoothed by 0.1 eV, has peaks of 1.3 at 5.6 eV, 1.4 at 6.5 eV, 1.7 at 7.3 eV and 3.2 at 9.9 eV.", "The remaining notes are on the crystal's structure and ground state.", "Its volume ends 6% smaller than in the measured structure from which it began. The calculation leaves out thermal and zero-point expansion."]}, "run_times": {"this_property": ["HSE06 single point with band energies (60 atoms, 12 k-points, bands at 6 k-points): 25 s on 32 vCPUs (Intel Xeon).", "r²SCAN+rVV10 single point with independent-particle optics (60 atoms, 32 k-points, 16-point k-mesh for the optics, 239 bands, k·p interpolation between the k-points): 88 s on 16 vCPUs (Intel Xeon).", "r²SCAN+rVV10 single point with independent-particle optics (60 atoms, 32 k-points, 1 k-point for the optics, 94 empty bands): 41 s on 16 vCPUs (Intel Xeon).", "Together these used 48 vCPU-minutes."]}}